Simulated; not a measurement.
{"formula": "Y2Ir3AuSi4", "space_group": "P-4m2", "property": "plasma frequency and Fermi velocity", "method": {"name": "r²SCAN", "program": "The DFT code and BoltzTraP2 26.3.1", "known_error": "In our tests on 28 metals, its plasma frequencies missed the measured ones by 13% in the median and were mostly too high, most of all in the magnets Fe and FeSn, at 1.7 and 2.6 times the measured."}, "notes": ["BoltzTraP2 interpolated the bands from 126 irreducible k-points. The sums over the Fermi surface are at 300 K, without spin–orbit coupling. The plasma frequency is Drude's, unscreened. All electrons are taken to have one mean free path λ, which isn't calculated. Correlations that make electrons heavier are left out."], "structure": {"cell": {"a": 4.137, "c": 9.954}, "sites": [["Y", "2g", 0, 0.5, 0.2605], ["Ir", "1a", 0, 0, 0], ["Ir", "2g", 0, 0.5, 0.6244], ["Au", "1b", 0.5, 0.5, 0], ["Si", "1c", 0.5, 0.5, 0.5], ["Si", "1d", 0, 0, 0.5], ["Si", "2g", 0, 0.5, 0.8584]], "relaxed_in": "r²SCAN", "starting_structure": "a calculated one from the Alexandria database"}, "values": {"plasma_frequency_eV": 4.24, "rms_fermi_velocity_1e5_m_per_s": 5.0, "resistivity_times_mean_free_path_1e-16_ohm_m2": 14.2, "lowest_plasma_frequency_eV": 2.17, "highest_plasma_frequency_eV": 4.96, "resistivity_times_mean_free_path_along_best_axis_1e-16_ohm_m2": 10.4, "resistivity_times_mean_free_path_along_worst_axis_1e-16_ohm_m2": 55.8}, "ground_state": {"method": "r²SCAN", "program": "dft", "energy_above_hull_meV_per_atom": 82, "magnetic_order": "none"}, "notes_on_the_results": {"notes": ["The plasma frequency is 4.96 eV in the ab plane and 2.17 along c, with a root mean square of 4.24. On their own k-mesh, these sums have 0.47 states per eV and atom at the Fermi level.", "The resistivity times λ is 10.4 × 10⁻¹⁶ Ω m² in the ab plane and 55.8 along c, with a harmonic mean of 14.2."]}, "run_times": {"this_property": ["r²SCAN single point with band energies (10 atoms, 256 k-points, bands at 56 k-points): 45 s on 4 vCPUs (Intel Xeon).", "r²SCAN single point with band energies, 2 runs (10 atoms, 256 k-points): 23 s (bands at 126 k-points) and 24 s (bands at 320 k-points) on 16 vCPUs (Intel Xeon).", "BoltzTraP2, band interpolation and Boltzmann transport, 2 runs (10 atoms, 7 bands): 3 s (56 irreducible k-points) and 3 s (126 irreducible k-points) on 4 vCPUs (AMD EPYC).", "Together these used 16 vCPU-minutes."]}}